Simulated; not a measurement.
{"formula": "Y5Co2In4", "space_group": "Pbam", "property": "orbital make-up of the electronic states", "method": {"name": "r²SCAN, with Löwdin's projections of the states", "program": "our DFT code", "known_error": "In our tests on 61 crystals, our DFT code and VASP agreed within 0.05 eV on a centre and 1 point on a share nine times in ten, but another choice of orbitals often changes a share by 10 to 60% of itself, and typically moves a centre by 0.1 eV, or by 0.3 for an early metal's d and 0.7 for a metal's p."}, "notes": ["Our DFT code projects the states on free atoms' orbitals, made orthogonal by Löwdin's method, and our own script averages over energy, so counts and shares are approximate.", "A shell's centre is the mean energy of the middle 80% of its filled states, over all its element's atoms, and its marks are the means around their 10% and 90% points. Its count includes its share of the bonds, so a formally empty shell has one too.", "Energies are from the Fermi level, and states are counted down to −12 eV, or −17 for Y 4d, In 5s and In 5p. A shell may have gaps between its marks, so its centre is a mean and needn't be a level. Weight in a distant band can pull a mark far out, and the centre too.", "Densities of states are of both spins, and are converged to about 5%, except beside narrow peaks and in dips. Those at the Fermi level are averaged over about 0.1 eV, so beside a steep edge they take in its tail.", "The rest of the states lies in shells that aren't named, such as most elements' outer s, or in no orbital, as between the atoms. Most metals' empty p shells aren't projected on, so their neighbours' counts and shares take in part of that weight.", "The d shell of Y is wide enough to take in part of the neighbours' states, so its weight in the filled states and at the Fermi level can be too high.", "These states are calculated without spin–orbit coupling, which would split In 5p.", "The remaining notes are on the crystal's structure and ground state.", "r²SCAN puts the magnetic metals Cr, Fe and Co too low in energy beside many of their compounds, so one that has been made can seem unstable, most of all where that element is among its competing phases.", "r²SCAN can give a metal moments that are too large, or that the real one lacks, and can choose the wrong order."], "caution": "The crystal's structure or ground state is in some doubt; see the notes after the results.", "structure": {"cell": {"a": 7.973, "b": 18.033, "c": 3.603}, "sites": [["Y", "2a", 0, 0, 0], ["Y", "4g", 0.1165, 0.4128, 0], ["Y", "4g", 0.2431, 0.2198, 0], ["Co", "4h", 0.0216, 0.3028, 0.5], ["In", "4h", 0.076, 0.8473, 0.5], ["In", "4h", 0.2057, 0.5697, 0.5]], "relaxed_in": "r²SCAN", "starting_structure": "a guess, made by putting other elements into another crystal's structure, and relaxing or resizing it with learned potentials"}, "values": {"filled_shells": {"Y 4d": {"electrons_per_atom": 2.1, "centre_eV": -1.85, "lower_mark_eV": -5.0, "upper_mark_eV": -0.4}, "Co 3d": {"electrons_per_atom": 7.8, "centre_eV": -1.86, "lower_mark_eV": -2.9, "upper_mark_eV": -0.8}, "In 5s": {"electrons_per_atom": 1.1, "centre_eV": -5.79, "lower_mark_eV": -7.3, "upper_mark_eV": -3.1}, "In 5p": {"electrons_per_atom": 2.3, "centre_eV": -2.07, "lower_mark_eV": -4.9, "upper_mark_eV": -0.5}}, "states_at_the_fermi_level_per_eV_per_atom": 0.52, "mean_states_per_eV_per_atom_in_ranges_from_the_fermi_level": {"−1.5 to 0 eV": 0.93, "−0.3 to 0 eV": 0.56, "0 to 0.3 eV": 0.55, "0 to 1.5 eV": 0.6}, "shares_at_the_fermi_level_percent": {"Y 4d": 51, "In 5p": 22, "Co 3d": 17, "In 5s": 2, "the rest": 9}, "states_at_the_fermi_level_per_eV_per_atom_of_its_element": {"Y 4d": 0.58, "Co 3d": 0.48, "In 5s": 0.023, "In 5p": 0.32}}, "ground_state": {"method": "r²SCAN", "program": "our DFT code", "energy_above_hull_meV_per_atom": 24, "magnetic_order": "antiferromagnetic"}, "notes_on_the_results": {"notes": ["Within 1.5 eV of the Fermi level the density of states, per eV and atom and averaged over about 0.1 eV, is highest (1.35) at −1.35 eV. Within 1.5 eV of the Fermi level it is lowest (0.42) at +0.90 eV.", "The remaining notes are on the crystal's structure and ground state.", "In its magnetic order, a distortion shifts atoms by up to 0.03 Å, which is averaged out in the structure that is given."]}, "run_times": {"this_property": ["Our DFT code, r²SCAN single point with density of states (44 atoms, 90 k-points, 360-point k-mesh for the density of states, spin-polarised): 23 min on 16 vCPUs (AMD EPYC)."]}}